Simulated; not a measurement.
{"formula": "BaAuF6", "space_group": "P-1", "property": "dielectric response", "method": {"name": "r²SCAN finite displacements for the vibrations and the Born charges, by forces and Berry phases, and HSE06 perturbation theory for the electronic permittivity, at 0 K, in its magnetic order", "program": "dft", "known_error": "In our tests of this method on magnetic insulators in which HSE06 gave a value, most of them with a U, the electronic permittivity was typically 5% from the measured one (12 crystals, whose mean errors reached 10%), and the static one typically 7% (15, many measured at room temperature, whose mean errors reached 21%), but no tested crystal had a moment on a 4d or 5d metal."}, "notes": ["Perturbation theory here doesn't take r²SCAN with spin, so the electronic permittivity is HSE06's, on the same structure.", "The indices and the reflectance, at normal incidence, hold well below the gap and above the vibrations, and the polarisability is by Clausius and Mossotti's relation. A single permittivity is a mean over directions, and the single index and the reflectance follow from the mean electronic permittivity. The principal indices are listed lowest first, and the birefringence is their spread.", "Tensors have x along a and y in the plane of a and b, and a Born tensor is that of the atom at its site's listed position, with a row for each direction of the field. An element's sites are numbered in the structure's order.", "The listed frequencies are harmonic, at Γ and transverse, with each degenerate set given once. Stability away from Γ wasn't calculated.", "The values leave out spin–orbit coupling.", "The remaining notes are on the crystal's structure and ground state.", "r²SCAN can choose the wrong magnetic order, or give one to a crystal that really has none."], "caution": "Some of these results are doubtful; see the notes after them.", "values": {"static_permittivity": 8.17, "electronic_permittivity": 3.02, "ionic_permittivity": 5.15, "refractive_index": 1.74, "principal_refractive_indices": [1.626, 1.667, 1.91], "birefringence": 0.284, "reflectance_below_the_gap": 0.073, "electronic_polarisability_Å3_per_formula_unit": 11.3, "static_permittivity_tensor": [[7.11, -0.46, -0.49], [-0.46, 8.53, 0.71], [-0.49, 0.71, 8.87]], "electronic_permittivity_tensor": [[2.8, -0.07, -0.11], [-0.07, 2.99, 0.47], [-0.11, 0.47, 3.28]], "born_charges_e": [{"site": "Ba", "mean": 2.94, "tensor": [[3.03, -0.14, 0.1], [0.13, 2.91, 0.11], [-0.03, 0.38, 2.88]]}, {"site": "Au", "mean": 2.96, "tensor": [[2.85, 0.27, 0.15], [0.11, 3.01, 0.33], [0.38, 0.15, 3.01]]}, {"site": "F1", "mean": -0.89, "tensor": [[-1.09, 0.26, -0.59], [0.25, -0.64, 0.15], [-0.54, 0.23, -0.92]]}, {"site": "F2", "mean": -0.89, "tensor": [[-0.73, -0.52, 0.15], [-0.57, -1.31, 0.15], [0.09, 0.15, -0.64]]}, {"site": "F3", "mean": -1.17, "tensor": [[-1.12, 0.2, 0.32], [0.21, -1.0, -0.52], [0.28, -0.64, -1.38]]}], "infrared_active_frequencies_cm-1": [82, 89, 110, 166, 202, 231, 248, 258, 276, 369, 565, 573], "permittivity_that_each_adds": [1.45, 1.08, 1.17, 0.19, 0.33, 0.01, 0.05, 0.08, 0.08, 0.42, 0.15, 0.14], "other_optical_frequencies_cm-1": [100, 129, 170, 209, 218, 236, 376, 449, 562], "highest_polar_longitudinal_frequency_cm-1": 619}, "structure": {"cell": {"a": 4.682, "b": 5.036, "c": 5.121, "alpha": 95.9, "beta": 98.36, "gamma": 98.04}, "sites": [["Ba", "1a", 0, 0, 0], ["Au", "1h", 0.5, 0.5, 0.5], ["F", "2i", 0.1544, 0.5599, 0.2688], ["F", "2i", 0.269, 0.1653, 0.5564], ["F", "2i", 0.4367, 0.7462, 0.851]], "relaxed_in": "r²SCAN", "starting_structure": "a calculated one from the Open Quantum Materials Database"}, "ground_state": {"method": "r²SCAN", "program": "dft", "energy_above_hull_meV_per_atom": 22, "magnetic_order": "antiferromagnetic"}, "notes_on_the_results": {"notes": ["Of the 5.15 that the ions add to the mean permittivity, 1.45 comes from the vibration at 82 cm⁻¹ (kinetic energy 69% Ba, 21% Au and 10% F), 1.17 from that at 110 cm⁻¹ (68% Ba, 20% Au and 12% F) and 1.08 from that at 89 cm⁻¹ (65% Ba, 24% Au and 11% F). The polar vibrations' mean frequency, weighted by what each adds and taken over inverse squares, is 105 cm⁻¹.", "The lowest optical vibration's kinetic energy is 69% Ba, 21% Au and 10% F, and the highest one's 83% F and 17% Au.", "Where the gap without exact exchange is narrow or closed, as it is here, HSE06's electronic permittivity can be far off.", "The structure's symmetry forbids piezoelectricity.", "For comparison, the crystal was relaxed again and calculated wholly in PBEsol, with a U of 2.5 eV on Au. Its volume there is 0.5% larger. Its gap on the k-mesh is then 0.98 eV. That gives a mean electronic permittivity of 4.06 and a static one of 10.2, with the lowest vibration at 68 cm⁻¹. That relaxation, and any run in PBEsol with phonons or Berry phases, count in this record's times, but not in its values.", "The remaining notes are on the crystal's structure and ground state.", "Without a U, the gap in r²SCAN of a compound with moments on an open d shell can be several times too narrow."]}, "run_times": {"this_property": ["r²SCAN finite-difference Γ-point phonons with their ground state (16 atoms, 112 k-points, spin-polarised): 8.6 min on 16 vCPUs (Intel Xeon).", "r²SCAN single point with Berry-phase polarisation, 25 runs (16 atoms, 256 k-points, spin-polarised): 26 to 86 s each on 16 vCPUs, summing to 26 min.", "HSE06 single point (16 atoms, 40 k-points, spin-polarised): 59 s on 16 vCPUs (Intel Xeon).", "HSE06 DFPT permittivity and Born charges with their ground state (16 atoms, 40 k-points, further k-points of its own for the field's response, spin-polarised): 12 min on 32 vCPUs (Intel Xeon).", "PBEsol+U single point, 4 runs (16 atoms, spin-polarised): from 11 s (24 k-points, light settings) to 16 s (40 k-points) on 4 vCPUs (AMD EPYC), summing to 54 s.", "PBEsol+U single point, 2 runs (16 atoms, spin-polarised): 20 s (168 k-points) and 22 s (192 k-points) on 16 vCPUs (AMD EPYC).", "PBEsol+U search for the lowest filling of the orbitals, 2 runs (16 atoms, 12 k-points, spin-polarised, light settings): 5 to 8 s each on 4 vCPUs (AMD EPYC).", "PBEsol+U relaxation, 2 runs (16 atoms, spin-polarised): 15 s (40 k-points, 9 steps) and 16 s (96 k-points, 2 steps) on 16 vCPUs (AMD EPYC).", "PBEsol+U single point with band energies, 3 runs (16 atoms, 168 k-points, spin-polarised): from 11 s (bands at 15 k-points) to 22 s (bands at 297 k-points) on 16 vCPUs (AMD EPYC), summing to 51 s.", "PBEsol+U DFPT Γ-point phonons, permittivity and Born charges with their ground state (16 atoms, 108 k-points, further k-points of its own for the field's response, spin-polarised): 3.9 min on 16 vCPUs (Intel Xeon).", "Together these used 18 vCPU-hours."]}}